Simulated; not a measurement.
{"material": "amorphous In₄₀Al₂₆Sn₂₁Zn₁₃ oxide", "family": "amorphous oxide semiconductors", "design": {"base": "In", "second": "Zn", "second_percent": 13, "third": "Al", "third_percent": 26, "fourth": "Sn", "fourth_percent": 21}, "nominal_atomic_percent": {"Al": 10.24, "In": 15.75, "O": 60.63, "Sn": 8.27, "Zn": 5.12}, "method": "One cell of this glass, which learned potentials quenched from the melt and DFT then relaxed. One cell's values scatter about the glass's. Springs kept the hot anions from pairing. So fast a quench leaves more disorder than a real glass has, and the composition may really crystallise or unmix. VASP then calculated the cells in r²SCAN+rVV10 at one k-point, without spin. A cell counts as relaxed if no force is over 0.15 eV/Å. A learned potential proposes how the ions follow a strain or a field, and directions in which it slides are pinned. That can leave one cell's modulus a fifth too high. The moduli are Voigt's averages, an upper bound. Neighbours are counted within 1.32 times the cation's usual distance to its three nearest anions, and their means are over the cations. The mean bond length averages each kind of bond's median. The formation energy is from the elements' crystals and molecules, whose runs had their own cutoff and k-meshes, with no correction. The electrons' responses are plain r²SCAN's. The spectrum is of independent electrons on a finer mesh, with the empty bands raised by HSE06's shift. Tauc's line is fitted where α is 30,000 to 200,000 per cm, and no gap is given where it ends well below the cells' lowest transitions. The index is at 633 nm, from ε∞ in a finite field, with that spectrum's dispersion.", "check_against_measurements": {"summary": "Against measurements on dense films and bulk glasses of oxides and oxynitrides, this method's mean error, and its root-mean-square error in a change, were: density 1% low and 5% (45 cases); Young's modulus 18% low and 21% (29 cases); index 1% high and 3% (34 cases); dielectric constant κ 3% low and 37% (76 cases); Tauc gap 13% low and 23% (31 cases, and 1 with no value). Over amorphous materials of all sorts, they were 1% high and 2% for 50 bond lengths, and 1% high and 13% for 53 coordination numbers. No formation energy or thermal conductivity was compared.", "properties": {"density": {"bar": "met", "least_change_taken_as_resolved": "12%"}, "Young's modulus": {"bar": "missed, with an error in a change of 21% (23% among films), against a bar of 11% and 64% for predicting no change", "least_change_taken_as_resolved": "26%"}, "refractive index": {"bar": "missed, with an error in a change of 4.1% among films, against a bar of 3.5% and 19% for predicting no change", "least_change_taken_as_resolved": "7%"}, "dielectric constant κ": {"bar": "missed, with an error in a change of 37% (45% among films), against a bar of 15% and 90% for predicting no change", "least_change_taken_as_resolved": "57%"}, "mean bond length": {"bar": "missed, with an error in a change of 2.7% among films, against a bar of 2% and 22% for predicting no change", "least_change_taken_as_resolved": "4%"}, "mean coordination number": {"bar": "missed, with an error in a change of 13% (15% among films), against a bar of 10% and 69% for predicting no change", "least_change_taken_as_resolved": "17%"}}}, "atoms_in_the_cell": {"Al": 10, "In": 16, "O": 61, "Sn": 8, "Zn": 6}, "density_g_per_cm3": 5.835, "youngs_modulus_gpa": 116.686, "mean_coordination": 5.15, "mean_bond_length_angstrom": 2.036, "formation_energy_ev_per_atom": -2.102, "bulk_modulus_gpa": 109.493, "shear_modulus_gpa": 44.12, "failures": [], "structure_from_the_learned_potential": {"cubic_cell_side_angstrom": 10.831, "positions_angstrom": {"Al": [[9.908, 9.578, 7.936], [2.772, 10.704, 5.152], [6.643, 5.524, 6.861], [0.392, 5.608, 10.663], [6.475, 7.173, 4.029], [9.707, 4.386, 7.531], [9.307, 2.268, 9.605], [7.607, 5.09, 9.723], [1.124, 1.001, 0.215], [6.713, 9.396, 2.005]], "In": [[4.27, 10.618, 0.282], [5.628, 5.911, 1.083], [7.202, 2.127, 6.734], [1.298, 8.418, 0.436], [3.52, 2.596, 6.53], [1.553, 4.353, 4.358], [1.928, 10.362, 8.291], [5.228, 4.221, 3.901], [4.936, 10.573, 7.167], [9.497, 10.565, 2.03], [5.837, 0.922, 3.92], [3.974, 6.351, 6.296], [5.173, 3.199, 9.269], [8.316, 9.985, 5.045], [6.965, 2.239, 1.21], [7.247, 0.04, 9.71]], "O": [[10.691, 3.094, 4.175], [3.851, 9.867, 9.17], [3.569, 3.842, 10.5], [3.21, 8.909, 1.157], [6.746, 5.58, 3.142], [4.696, 7.44, 4.503], [8.568, 1.407, 0.153], [9.092, 4.06, 9.216], [2.795, 1.352, 0.766], [2.696, 6.959, 7.921], [10.454, 7.189, 10.558], [0.544, 8.606, 8.116], [1.968, 6.384, 0.209], [10.215, 5.955, 7.001], [3.364, 3.49, 4.688], [8.817, 1.792, 5.412], [0.14, 1.204, 1.693], [5.581, 7.008, 7.473], [7.954, 6.761, 8.918], [5.703, 7.745, 2.156], [6.565, 4.536, 8.366], [7.465, 0.358, 2.503], [5.151, 2.414, 2.41], [8.208, 4.236, 6.458], [8.819, 8.949, 6.734], [6.675, 2.833, 4.621], [10.112, 10.635, 4.242], [7.304, 8.74, 3.745], [9.434, 5.402, 3.893], [6.676, 0.167, 5.775], [5.094, 10.235, 2.658], [2.525, 1.591, 8.081], [1.709, 1.238, 5.263], [6.333, 9.552, 8.283], [8.982, 9.571, 9.449], [4.235, 0.834, 5.266], [10.747, 0.196, 7.392], [6.166, 9.65, 0.252], [10.269, 4.72, 1.017], [3.037, 9.748, 6.604], [1.172, 10.28, 10.279], [8.545, 3.207, 2.454], [7.794, 6.174, 0.5], [0.175, 9.101, 2.017], [4.697, 6.528, 10.123], [2.042, 5.972, 5.499], [7.375, 6.737, 5.62], [8.238, 1.487, 8.415], [1.053, 4.811, 9.222], [5.371, 4.883, 5.839], [2.487, 9.505, 3.924], [8.353, 8.912, 1.321], [0.209, 2.11, 10.004], [6.551, 4.053, 0.072], [3.647, 4.299, 7.937], [4.15, 4.928, 2.231], [5.305, 1.888, 7.566], [1.677, 3.68, 2.312], [10.824, 3.103, 7.037], [0.057, 7.868, 5.21], [5.646, 1.426, 10.455]], "Sn": [[3.448, 3.15, 1.512], [8.619, 7.872, 10.483], [8.584, 3.647, 4.481], [10.574, 3.091, 2.084], [0.969, 7.134, 6.844], [3.015, 5.568, 9.445], [10.704, 1.413, 5.798], [3.984, 8.585, 2.959]], "Zn": [[9.301, 6.76, 5.329], [1.314, 2.972, 8.598], [0.565, 9.061, 3.855], [7.289, 8.035, 7.448], [8.601, 5.488, 2.127], [4.961, 8.179, 9.123]]}}, "structure_relaxed_by_dft": {"cubic_cell_side_angstrom": 10.799, "positions_angstrom": {"Al": [[9.879, 9.559, 7.91], [2.767, 10.687, 5.118], [6.625, 5.483, 6.848], [0.37, 5.589, 10.627], [6.463, 7.138, 4.017], [9.688, 4.381, 7.513], [9.297, 2.258, 9.591], [7.577, 5.054, 9.695], [1.137, 0.997, 0.229], [6.703, 9.347, 2.012]], "In": [[4.259, 10.575, 0.292], [5.619, 5.887, 1.078], [7.182, 2.147, 6.728], [1.292, 8.386, 0.41], [3.509, 2.611, 6.479], [1.503, 4.377, 4.32], [1.922, 10.341, 8.259], [5.199, 4.209, 3.89], [4.914, 10.561, 7.161], [9.478, 10.523, 2.02], [5.824, 0.918, 3.91], [3.949, 6.295, 6.291], [5.129, 3.174, 9.246], [8.3, 9.976, 5.031], [6.942, 2.234, 1.217], [7.228, 0.037, 9.684]], "O": [[10.648, 3.077, 4.146], [3.834, 9.841, 9.141], [3.537, 3.827, 10.47], [3.203, 8.857, 1.145], [6.75, 5.537, 3.153], [4.68, 7.384, 4.495], [8.565, 1.403, 0.176], [9.069, 4.039, 9.193], [2.796, 1.347, 0.787], [2.687, 6.95, 7.917], [10.407, 7.167, 10.519], [0.547, 8.589, 8.111], [1.946, 6.349, 0.232], [10.189, 5.948, 6.984], [3.314, 3.512, 4.644], [8.779, 1.798, 5.387], [0.16, 1.184, 1.706], [5.56, 6.958, 7.453], [7.918, 6.716, 8.872], [5.706, 7.701, 2.168], [6.542, 4.481, 8.342], [7.447, 0.347, 2.503], [5.122, 2.409, 2.406], [8.191, 4.237, 6.442], [8.797, 8.915, 6.71], [6.65, 2.828, 4.603], [10.096, 10.623, 4.223], [7.299, 8.704, 3.745], [9.446, 5.395, 3.879], [6.65, 0.163, 5.771], [5.081, 10.182, 2.661], [2.544, 1.595, 8.054], [1.712, 1.257, 5.234], [6.315, 9.516, 8.261], [8.963, 9.551, 9.429], [4.221, 0.86, 5.241], [10.72, 0.201, 7.349], [6.158, 9.598, 0.256], [10.216, 4.699, 1.002], [3.028, 9.714, 6.564], [1.17, 10.256, 10.247], [8.511, 3.189, 2.445], [7.763, 6.144, 0.489], [0.189, 9.073, 1.994], [4.676, 6.504, 10.098], [2.029, 5.976, 5.463], [7.343, 6.698, 5.606], [8.231, 1.48, 8.396], [1.036, 4.808, 9.184], [5.344, 4.817, 5.842], [2.492, 9.483, 3.894], [8.338, 8.865, 1.324], [0.227, 2.121, 9.997], [6.517, 4.033, 0.08], [3.605, 4.299, 7.902], [4.127, 4.935, 2.226], [5.284, 1.888, 7.547], [1.647, 3.697, 2.281], [0.0, 3.103, 7.0], [0.061, 7.87, 5.205], [5.637, 1.411, 10.435]], "Sn": [[3.422, 3.154, 1.521], [8.572, 7.843, 10.439], [8.549, 3.656, 4.458], [10.529, 3.065, 2.058], [0.97, 7.125, 6.829], [2.992, 5.56, 9.43], [10.67, 1.419, 5.752], [3.97, 8.53, 2.947]], "Zn": [[9.265, 6.767, 5.318], [1.331, 2.976, 8.563], [0.577, 9.035, 3.836], [7.248, 8.01, 7.394], [8.593, 5.477, 2.112], [4.948, 8.147, 9.079]]}}, "run_times": ["melt and quench on the learned potential PET-MAD-S 1.6 (with VASP's single points, to correct its pressure), 6 runs (99 to 102 atoms): 1,639 to 4,818 s each on 16 vCPUs (AMD EPYC, Intel Xeon).", "r²SCAN+rVV10 relaxation in VASP, 6 runs (99 to 102 atoms): 760 to 3,488 s each on 16 vCPUs (AMD EPYC).", "r²SCAN response to a field in VASP, 4 runs (99 to 102 atoms): 2,426 to 2,696 s each on 16 vCPUs (AMD EPYC, Intel Xeon).", "r²SCAN+rVV10 force constants in VASP, 4 runs (99 to 102 atoms): 1,421 to 1,941 s each on 16 vCPUs (AMD EPYC).", "r²SCAN+rVV10 elastic constants in VASP, 6 runs (99 to 102 atoms): 2,405 to 3,890 s each on 16 vCPUs (AMD EPYC, Intel Xeon).", "HSE06 levels in VASP, 4 runs (99 to 102 atoms): 196 to 434 s each on 16 vCPUs (AMD EPYC).", "r²SCAN optical spectrum in VASP, 4 runs (99 to 102 atoms): 1,431 to 1,547 s each on 16 vCPUs (AMD EPYC, Intel Xeon)."]}